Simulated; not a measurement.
{"formula": "Mg3(PO4)2", "space_group": "P-1", "property": "Bader charges", "method": {"name": "r²SCAN, with Bader's analysis of the density", "program": "our DFT code", "known_error": "In our tests on over 100 crystals, our DFT code's and VASP's mean charges of an element differed by 0.01 e in the median, and by about 0.3 e at most, in perchlorates, where our DFT code's match a calculation with all the electrons."}, "notes": ["A Bader charge is not an oxidation state: in a salt it's usually smaller, and in an alloy it also counts how the atoms share the space.", "Our own script averages the atoms' charges, and gives any maximum of the density on a bond between two like atoms of a non-metal or metalloid to those atoms.", "The remaining notes are on the crystal's structure and ground state.", "A real form can lie above another if it is made at high pressure or temperature. DFT can also misrank two forms, as r²SCAN puts rutile above anatase, and hcp Co above bcc.", "The gap in r²SCAN is typically 20 to 30% too narrow, by our tests."], "values": {"mean_charges_e": {"Mg": 1.78, "P": 3.89, "O": -1.64}, "mean_basin_volumes_Å3": {"Mg": 4.9, "P": 2.7, "O": 15.1}}, "structure": {"cell": {"a": 8.51, "b": 8.986, "c": 9.317, "alpha": 115.93, "beta": 91.43, "gamma": 114.43}, "sites": [["Mg", "2i", 0.0153, 0.392, 0.3219], ["Mg", "2i", 0.094, 0.0217, 0.7617], ["Mg", "2i", 0.0983, 0.6925, 0.1739], ["Mg", "2i", 0.4022, 0.3181, 0.3395], ["Mg", "2i", 0.4226, 0.2004, 0.6273], ["Mg", "2i", 0.4826, 0.2068, 0.9439], ["P", "2i", 0.1709, 0.3219, 0.5937], ["P", "2i", 0.23, 0.9338, 0.05], ["P", "2i", 0.2638, 0.4272, 0.0984], ["P", "2i", 0.3225, 0.8104, 0.5525], ["O", "2i", 0.0652, 0.2333, 0.4169], ["O", "2i", 0.0903, 0.4288, 0.7179], ["O", "2i", 0.0995, 0.443, 0.0523], ["O", "2i", 0.1207, 0.947, 0.1815], ["O", "2i", 0.1223, 0.8709, 0.8815], ["O", "2i", 0.1722, 0.6388, 0.5471], ["O", "2i", 0.1744, 0.169, 0.6271], ["O", "2i", 0.2542, 0.4049, 0.2534], ["O", "2i", 0.2705, 0.2612, 0.9568], ["O", "2i", 0.2877, 0.7908, 0.0435], ["O", "2i", 0.2958, 0.8192, 0.3933], ["O", "2i", 0.3428, 0.9979, 0.6989], ["O", "2i", 0.3685, 0.4408, 0.5966], ["O", "2i", 0.3952, 0.1274, 0.1108], ["O", "2i", 0.4346, 0.6093, 0.1428], ["O", "2i", 0.4992, 0.8019, 0.5702]], "relaxed_in": "r²SCAN", "starting_structure": "a calculated one from the Materials Project"}, "ground_state": {"method": "r²SCAN", "program": "our DFT code", "energy_above_hull_meV_per_atom": 15, "magnetic_order": "none"}, "notes_on_the_results": {"notes": ["The remaining notes are on the crystal's structure and ground state.", "The crystal lies 15 meV per atom above another structure of this formula, a measured one (COD 2017953) in space group P2_1/c."]}, "run_times": {"this_property": ["Our DFT code, r²SCAN single point with Bader charges (52 atoms, 80 k-points): 56 s on 16 vCPUs (AMD EPYC)."]}}